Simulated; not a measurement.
{"subject": "A step of wet etching: the Si–Si bond of Si(OH)₃–SiH₂CH₃, attacked in water by HO₂⁻, as an oxidant, with 3 further water molecules", "context": "The cluster is a free molecule that stands for one site of carbon-doped silicon, with no lattice to hold it. The etchant is met in the SC-1 clean. Clusters and etchants are crossed systematically, so this needn't be a workable etch, and one step's rate isn't a film's etch rate.", "cluster_smiles": "C[SiH2:2][Si:1](O)(O)O", "etchant_smiles": "[O-:3][OH:4]", "numbered_atoms": "1 is the centre, 2 leaves it, and 3 or an atom like it attacks, and parts from 4. Protons on N, O, S and halogens are free to move, so the names are of the starting forms.", "total_charge": -1, "method": {"search": "A learned potential (OrbMol-v2), with a correction for the solvent that we fitted to DFT, searched at random for the complexes, intermediates and saddles, with protons passing directly or by way of the other molecules. It kept only paths on which the named etchant breaks the named bond, though a water may bind the centre too, and which leave the cluster's other bonds whole. So an attack by another of the molecules, on another bond or on a capping group may be faster. Most of that search ran on a quicker network that we taught to copy the potential, which then refined the lowest. All structures are closed shells, so no path by way of radicals, or of the solid's own electrons and holes, was searched.", "structures_and_vibrations": "B3LYP-D4 in PySCF, in a C-PCM continuum of water with SMD's radii (but at least 2 Å for metals), then converged the lowest candidates, followed each saddle downhill to both its ends by relaxations in short steps, and gave the vibrations, by differences of its forces. Its basis is def2-SVP on H to F, and def2-TZVP on heavier atoms without the main groups' f functions, with diffuse functions on N, chalcogens and halogens. Every structure, vibration and energy here is from DFT or beyond. ", "energies": "Final energies are single points by PySCF, in the def2-TZVPD basis with density fitting, in SMD's continuum of water at 25 °C, with SMD18's radii for Br and I and at least 2 Å for each metal. Elements past Kr have def2's scalar-relativistic core potentials, and there is no other relativity, no spin–orbit coupling and no counterpoise correction. The second continuum is C-PCM, with 1.2 times the van der Waals radii (1.32 Å for H, and at least 2.4 Å for metals) and no surface tensions. The values in a vacuum are on the same structures. There most ions with two or more negative charges don't bind their last electrons, which only the basis holds in. CCSD(T) is a composite estimate of its basis limit in a vacuum, with ωB97M-V's solvation energy added: Hartree–Fock in quadruple zeta, MP2's correlation extrapolated from triple and quadruple zeta (both by PySCF), and Psi4's DLPNO-CCSD(T) less its local MP2 in triple zeta, with its normal cut-offs, but for a tight one on pairs and looser ones on triples. The bases are jun-cc-pV(n+d)Z for H, B to F and Al to Cl, cc-pwCVnZ for the d block, and aug-cc-pwCVnZ less its highest diffuse shell for the heavier p block, with core potentials from Cu on. The d block's outer cores and the heavier p block's d shells are correlated, and other cores are frozen. On 14 small reactions of ours, the local approximation was 0.014 eV (0.6% of their mean size) from canonical CCSD(T) on average, and at most 0.04 eV (3%), and bound every complex a little too weakly. ωB97M-V was repeated in def2-QZVPPD, as a check of the basis. Psi4 repeated ωB97M-V as a second code, with PCMSolver's IEF-PCM on the same spheres, in the median of five tilings. It began from PySCF's orbitals in a small basis, and took from PySCF SMD's surface tensions and any core potentials' integrals.", "charges_and_bond_orders": "Charges, Wiberg's bond orders (both in intrinsic atomic orbitals) and frontier levels are ωB97M-V's in SMD. Atoms are numbered by their lines in that point's own structure, and angles are in degrees.", "free_energies": "A free energy adds to each method's energy the zero-point and thermal terms of a rigid rotor and harmonic oscillator, with Grimme's free-rotor entropy for soft modes, at 1 mol/L. Each state is the lowest arrangement that was found for it, with no symmetry number or entropy of conformers, so values are for one bond. Changes of conformer and of hydrogen bonds, the moves of protons away from an intermediate's centre or within the reactants' and products' complexes, and a metal's uptake of water are all taken to be fast.", "barriers_and_rates": "The barrier is the largest rise in free energy along the path, from the separate reactants, their complex, or any intermediate that is reached before that rise's top. B3LYP-D4, with estimated thermal terms, judges which minima off the path are so reached. But where such a minimum seemed deep enough to raise the barrier, and its way in lay within about 30 kJ/mol of that top, ωB97M-V at 25 °C settles it for all methods. Every method's barrier is along the path that is lowest by ωB97M-V, which needn't be its own lowest. Rates are Eyring's, with no tunnelling or recrossing. The continuum is that of pure water at 25 °C at every temperature, which is a rough stand-in for a hot or concentrated bath, and its own entropy is counted in the energy. Bringing molecules together costs a gas's entropy here, so a barrier from the separate reactants probably grows too fast with temperature, by roughly 15 kJ/mol in 100 K, and these rates give no reliable activation energy."}, "known_errors": "These calculations missed their check against measurements, in every method. On 31 measured rates of molecules in water, ωB97M-V's barriers are 13 kJ/mol (17%) off on average, which is over a hundredfold in rate. It orders 49 of 53 clearly different pairs of molecules' rates rightly, but its differences are about as far off as the measured ones are large. Against 19 etch rates of Si, Ge and their compounds, each taken as one site's barrier, it's 27 kJ/mol (30%) off, and orders only 16 of 21 clear pairs rightly, so it doesn't predict selectivities. Its 22 activation energies are 30 kJ/mol (51%) too low on average. No molecule tested an oxidation, fluoride's attack on Si, or any bond of Si or Ge but Si–O, and nothing tested HfO₂, ZrO₂, a low-k film or any III–V compound but AlN. For Si–Si and Si–H bonds, ωB97M-V's barriers are 4 kJ/mol (5%) off on average against five etch rates of silicon, in baths with no oxidant. In our oxidations by peroxides, ωB97M-V is on average 14 kJ/mol (about 12% of the barrier) above CCSD(T) at 100 highest saddles whose O–O is over 1.7 Å, by up to 49, but on average level with it at 292 shorter ones. So a barrier with a long O–O is probably too high, and its choice between two mechanisms with unlike O–O lengths is unreliable. The products' complex is the lowest oxidised form that was found, which may lie further steps beyond the last saddle. In our own tests, three new searches in place of the one, with an earlier and less thorough way of following them up, moved 102 barriers by 4 kJ/mol (6%) on average, 13 of them by over 10, and by at most 26. Converging and vibrating the structures again in a triple-zeta basis on every atom moved 21 smaller cases' barriers by 1.2 kJ/mol (1.4%) on average, and by at most 4. The forces leave out the grid's response. Adding it, on a finer grid, moved 34 structures' free energies by 0.3 kJ/mol on average (0.4% of a typical barrier), and by at most 3.", "separate_reactants": {"about": "The zero of every level is the cluster alone at 1 mol/L, and the etchant together with its waters at 1 mol/L, each in the continuum. The etchant's waters are arranged as in a further search, for forms with fewer hydrogen bonds, whose softer vibrations lower the free energy. ", "cluster": {"centre": "Si3", "centre's_charge": 1.54, "centre's_neighbours": [{"atoms": "Si3–Si2", "group": "SiH₂(C), which leaves", "length_ang": 2.34, "bond_order": 0.89, "charge": 0.54}, {"atoms": "Si3–O4", "group": "OH", "length_ang": 1.653, "bond_order": 0.73, "charge": -0.92, "hydrogen_bonds_accepted": 0, "angle_from_the_leaving_atom": 113}, {"atoms": "Si3–O5", "group": "OH", "length_ang": 1.651, "bond_order": 0.76, "charge": -0.91, "hydrogen_bonds_accepted": 0, "angle_from_the_leaving_atom": 107}, {"atoms": "Si3–O6", "group": "OH", "length_ang": 1.653, "bond_order": 0.73, "charge": -0.92, "hydrogen_bonds_accepted": 0, "angle_from_the_leaving_atom": 114}], "highest_filled_eV": -9.829, "lowest_empty_eV": 0.743}, "etchant_with_its_waters": {"molecules": "HO₂⁻ + 3 H₂O", "highest_filled_eV": -8.871, "imaginary_modes_counted_as_real_per_cm": ["54i"]}}, "mechanism": "oxidation in several steps", "lowest_path_found": [{"point": "the reactants' complex", "molecules": "Si₂CH₇O₃⁻ + H₂O₂ + 3 H₂O", "free_energy_at_25_C_kJ_per_mol": {"ωB97M-V": 1.9, "PBE0-D3(BJ)": -3.1, "r²SCAN-D4": -6.6, "LC-ωPBE-D3(BJ)": 5.3, "ωB97M-V in C-PCM": -3.5}, "energy_without_thermal_terms_by_ωB97M-V_kJ_per_mol": -77.1, "centre": "Si3", "centre's_charge": 1.52, "centre's_neighbours": [{"atoms": "Si3–Si2", "group": "SiH₂(C), which leaves", "length_ang": 2.351, "bond_order": 0.86, "charge": 0.48}, {"atoms": "Si3–O4", "group": "OH", "length_ang": 1.673, "bond_order": 0.69, "charge": -0.93, "hydrogen_bonds_accepted": 0, "angle_from_the_leaving_atom": 109}, {"atoms": "Si3–O5", "group": "O", "length_ang": 1.605, "bond_order": 0.9, "charge": -1.03, "hydrogen_bonds_accepted": 3, "angle_from_the_leaving_atom": 113}, {"atoms": "Si3–O6", "group": "OH", "length_ang": 1.666, "bond_order": 0.71, "charge": -0.95, "hydrogen_bonds_accepted": 0, "angle_from_the_leaving_atom": 109}]}, {"point": "saddle 1", "what": "Between the two ends of its descents, Si3–O7 forms.", "unstable_mode_per_cm": "141i", "that_mode_mostly_changes": ["Si3–O7"], "free_energy_at_25_C_kJ_per_mol": {"ωB97M-V": 40.1, "PBE0-D3(BJ)": 44.2, "r²SCAN-D4": 34.0, "LC-ωPBE-D3(BJ)": 51.3, "ωB97M-V in C-PCM": 33.9}, "energy_without_thermal_terms_by_ωB97M-V_kJ_per_mol": -47.8, "centre": "Si3", "centre's_charge": 1.49, "centre's_neighbours": [{"atoms": "Si3–Si2", "group": "SiH₂(C), which leaves", "length_ang": 2.335, "bond_order": 0.88, "charge": 0.53}, {"atoms": "Si3–O4", "group": "OH", "length_ang": 1.66, "bond_order": 0.74, "charge": -0.94, "hydrogen_bonds_accepted": 0, "angle_from_the_leaving_atom": 121}, {"atoms": "Si3–O5", "group": "OH", "length_ang": 1.68, "bond_order": 0.69, "charge": -0.9, "hydrogen_bonds_accepted": 1, "angle_from_the_leaving_atom": 117}, {"atoms": "Si3–O6", "group": "OH", "length_ang": 1.704, "bond_order": 0.64, "charge": -0.95, "hydrogen_bonds_accepted": 0, "angle_from_the_leaving_atom": 104}, {"atoms": "Si3–O7", "group": "O(O)", "length_ang": 2.329, "bond_order": 0.23, "charge": -0.59, "hydrogen_bonds_accepted": 1, "angle_from_the_leaving_atom": 75}]}, {"point": "intermediate 1", "what": "an adduct", "molecules": "Si₂CH₉O₅⁻ + 3 H₂O", "free_energy_at_25_C_kJ_per_mol": {"ωB97M-V": 18.3, "PBE0-D3(BJ)": 23.2, "r²SCAN-D4": 14.2, "LC-ωPBE-D3(BJ)": 30.4, "ωB97M-V in C-PCM": 9.9}, "energy_without_thermal_terms_by_ωB97M-V_kJ_per_mol": -67.6, "centre": "Si3", "centre's_charge": 1.51, "centre's_neighbours": [{"atoms": "Si3–Si2", "group": "SiH₂(C), which leaves", "length_ang": 2.367, "bond_order": 0.83, "charge": 0.51}, {"atoms": "Si3–O4", "group": "OH", "length_ang": 1.752, "bond_order": 0.59, "charge": -0.96, "hydrogen_bonds_accepted": 0, "angle_from_the_leaving_atom": 90}, {"atoms": "Si3–O5", "group": "OH", "length_ang": 1.708, "bond_order": 0.64, "charge": -0.89, "hydrogen_bonds_accepted": 1, "angle_from_the_leaving_atom": 121}, {"atoms": "Si3–O6", "group": "OH", "length_ang": 1.694, "bond_order": 0.69, "charge": -0.94, "hydrogen_bonds_accepted": 0, "angle_from_the_leaving_atom": 126}, {"atoms": "Si3–O7", "group": "O(O)", "length_ang": 1.857, "bond_order": 0.47, "charge": -0.55, "hydrogen_bonds_accepted": 1, "angle_from_the_leaving_atom": 82}]}, {"point": "saddle 2", "what": "Between the two ends of its descents, Si2–O7 forms, Si3–Si2 breaks, O7–O8 breaks and H17 moves from O4 to O8.", "unstable_mode_per_cm": "430i", "that_mode_mostly_changes": ["O7–O8", "Si2–O7"], "free_energy_at_25_C_kJ_per_mol": {"ωB97M-V": 42.3, "PBE0-D3(BJ)": 39.0, "r²SCAN-D4": 10.2, "LC-ωPBE-D3(BJ)": 68.8, "ωB97M-V in C-PCM": 33.8}, "energy_without_thermal_terms_by_ωB97M-V_kJ_per_mol": -37.5, "centre": "Si3", "centre's_charge": 1.59, "centre's_neighbours": [{"atoms": "Si3–Si2", "group": "SiH₂(C), which leaves", "length_ang": 2.455, "bond_order": 0.66, "charge": 0.54}, {"atoms": "Si3–O4", "group": "OH", "length_ang": 1.695, "bond_order": 0.68, "charge": -0.93, "hydrogen_bonds_accepted": 0, "angle_from_the_leaving_atom": 137}, {"atoms": "Si3–O5", "group": "OH", "length_ang": 1.731, "bond_order": 0.59, "charge": -0.9, "hydrogen_bonds_accepted": 1, "angle_from_the_leaving_atom": 91}, {"atoms": "Si3–O6", "group": "OH", "length_ang": 1.688, "bond_order": 0.66, "charge": -0.91, "hydrogen_bonds_accepted": 1, "angle_from_the_leaving_atom": 112}, {"atoms": "Si3–O7", "group": "O(O)", "length_ang": 1.747, "bond_order": 0.6, "charge": -0.59, "hydrogen_bonds_accepted": 0, "angle_from_the_leaving_atom": 69}], "other_changing_bonds": [{"atoms": "Si2–O7", "length_ang": 2.452, "bond_order": 0.18}, {"atoms": "O7–O8", "length_ang": 1.635, "bond_order": 0.78}]}, {"point": "the products' complex", "molecules": "Si₂CH₇O₄⁻ + 4 H₂O", "free_energy_at_25_C_kJ_per_mol": {"ωB97M-V": -558.1, "PBE0-D3(BJ)": -537.1, "r²SCAN-D4": -553.9, "LC-ωPBE-D3(BJ)": -543.2, "ωB97M-V in C-PCM": -562.9}, "energy_without_thermal_terms_by_ωB97M-V_kJ_per_mol": -640.8, "centre": "Si3", "centre's_charge": 1.87, "centre's_neighbours": [{"atoms": "Si3–Si2", "group": "SiH₂(C)(O), which leaves", "length_ang": 3.119, "bond_order": 0, "charge": 1.24}, {"atoms": "Si3–O4", "group": "OH", "length_ang": 1.649, "bond_order": 0.73, "charge": -0.95, "hydrogen_bonds_accepted": 0}, {"atoms": "Si3–O5", "group": "O", "length_ang": 1.592, "bond_order": 0.93, "charge": -1.09, "hydrogen_bonds_accepted": 2}, {"atoms": "Si3–O6", "group": "OH", "length_ang": 1.654, "bond_order": 0.72, "charge": -0.95, "hydrogen_bonds_accepted": 0}, {"atoms": "Si3–O8", "group": "O(Si)", "length_ang": 1.662, "bond_order": 0.66, "charge": -1.03, "hydrogen_bonds_accepted": 0}]}], "barrier": {"at_25_C_kJ_per_mol": {"ωB97M-V": 42.3, "PBE0-D3(BJ)": 47.3, "r²SCAN-D4": 40.6, "LC-ωPBE-D3(BJ)": 68.8, "ωB97M-V in C-PCM": 37.4}, "range_over_the_methods_kJ_per_mol": 31.4, "that_range_as_percent_of_ωB97M-V's_barrier": 74, "by_ωB97M-V_it_runs": "from the separate reactants to saddle 2", "its_parts_by_ωB97M-V_kJ_per_mol": {"energy_in_a_vacuum": -117.2, "the_continuum": 79.8, "zero_point_energy": 16.2, "thermal_enthalpy": -5.9, "minus_T_times_entropy": 69.4}, "the_same_rise_by_the_structures'_B3LYP-D4_kJ_per_mol": 43.4, "the_same_rise_in_repeats_kJ_per_mol": {"ωB97M-V/def2-QZVPPD": 43.5, "ωB97M-V by Psi4": 41.7}}, "rates": [{"celsius": 25, "barrier_by_ωB97M-V_kJ_per_mol": 42.3, "log10_of_the_rate_per_second_with_1_mol_per_L_of_etchant": {"ωB97M-V": 5.4, "PBE0-D3(BJ)": 4.5, "r²SCAN-D4": 5.7, "LC-ωPBE-D3(BJ)": 0.7, "ωB97M-V in C-PCM": 6.2}, "log10_of_the_dilute_rate_constant_from_the_separate_reactants_by_ωB97M-V_L_per_mol_s": 5.4}, {"celsius": 80, "barrier_by_ωB97M-V_kJ_per_mol": 54.5, "log10_of_the_rate_per_second_with_1_mol_per_L_of_etchant": {"ωB97M-V": 4.8, "PBE0-D3(BJ)": 4.4, "r²SCAN-D4": 5.9, "LC-ωPBE-D3(BJ)": 0.9, "ωB97M-V in C-PCM": 5.9}}], "net_reaction": {"about": "That bond's reaction with the neutral reagent, between separate molecules in the continuum with no explicit water, each at 1 mol/L but for water, which is pure. The path's own products may differ from these, as by taking up water. Against eight measured equilibria, ωB97M-V's net reactions are 28 kJ/mol (109%) too favourable for the four in which HF replaces a borate's OH, and 6 (47%) off on average for the rest.", "smiles": "C[SiH2][Si](O)(O)O + OO >> C[SiH2]O[Si](O)(O)O + O", "free_energy_at_25_C_kJ_per_mol": {"ωB97M-V": -559.7, "PBE0-D3(BJ)": -533.7, "r²SCAN-D4": -550.0, "LC-ωPBE-D3(BJ)": -548.1, "CCSD(T)": -569.9, "ωB97M-V in C-PCM": -561.1}, "energy_without_thermal_terms_by_ωB97M-V_kJ_per_mol": -577.3}, "starts_in_the_search": 8413, "series": ["Si(OH)₃ bound to a substituted Si, in which what changes is the group that leaves", "Si(OH)₃–SiH₂CH₃ with each etchant"], "structures_ang": {"the separate cluster": ["C 0.314 -1.525 1.645", "Si -0.844 -0.258 0.890", "Si 0.134 0.733 -0.991", "O 1.573 1.481 -0.668", "O -0.979 1.790 -1.598", "O 0.635 -0.350 -2.135", "H 0.540 -2.321 0.917", "H 1.263 -1.050 1.941", "H -0.136 -1.988 2.538", "H -2.131 -0.890 0.486", "H -1.168 0.814 1.872", "H 1.580 2.187 -0.004", "H -0.757 2.326 -2.376", "H -0.025 -0.948 -2.517"], "the reactants' complex": ["C 0.689 -0.354 2.717", "Si 2.021 -0.203 1.396", "Si 1.219 0.807 -0.569", "O 2.511 1.210 -1.552", "O 0.104 -0.081 -1.308", "O 0.622 2.316 -0.188", "O -2.160 1.161 -1.596", "O -2.133 1.921 -0.366", "O -2.707 -0.069 1.325", "O 0.683 -1.377 -3.561", "O -1.232 -1.935 0.006", "H 0.253 0.634 2.936", "H -0.120 -1.014 2.371", "H 1.099 -0.767 3.653", "H 3.161 0.595 1.942", "H 2.580 -1.557 1.099", "H 3.077 0.480 -1.846", "H -1.272 0.661 -1.556", "H -0.361 2.336 -0.146", "H -2.379 1.232 0.321", "H -2.266 0.064 2.178", "H -2.201 -0.806 0.890", "H 0.476 -0.866 -2.727", "H 0.779 -0.700 -4.246", "H -0.692 -1.268 -0.519", "H -1.752 -2.418 -0.653"], "saddle 1": ["C 2.671 -2.474 0.327", "Si 2.284 -0.963 -0.724", "Si -0.016 -0.677 -1.004", "O -1.095 -1.638 -0.187", "O -0.545 0.884 -1.329", "O -0.342 -1.377 -2.522", "O 0.418 0.081 1.155", "O -0.665 -0.306 2.068", "O -3.245 1.274 -0.831", "O 0.203 2.603 0.780", "O -2.335 1.883 1.742", "H 2.253 -3.381 -0.140", "H 2.227 -2.369 1.329", "H 3.758 -2.616 0.439", "H 2.918 0.251 -0.132", "H 2.949 -1.140 -2.055", "H -1.148 -1.381 0.762", "H -0.264 1.580 -0.696", "H 0.180 -1.019 -3.253", "H -1.307 0.447 2.000", "H -3.700 0.419 -0.875", "H -2.320 1.082 -1.115", "H 1.034 3.096 0.839", "H 0.406 1.640 1.049", "H -2.759 1.676 0.877", "H -1.559 2.427 1.496"], "intermediate 1": ["C 2.699 -2.000 1.448", "Si 1.190 -0.905 1.747", "Si -0.459 -1.340 0.107", "O -1.109 -2.617 1.116", "O -1.895 -0.418 0.037", "O -0.295 -2.383 -1.218", "O 0.452 -0.008 -0.810", "O 0.194 0.107 -2.254", "O -2.201 1.376 -1.970", "O -1.363 3.785 -0.849", "O 0.974 2.551 -0.218", "H 2.409 -3.063 1.455", "H 3.472 -1.849 2.219", "H 3.145 -1.777 0.465", "H 1.653 0.515 1.810", "H 0.670 -1.198 3.120", "H -1.663 -3.255 0.641", "H -2.642 -0.848 0.477", "H -0.042 -1.887 -2.016", "H -0.656 0.625 -2.279", "H -1.981 2.258 -1.589", "H -2.243 0.771 -1.190", "H -0.506 3.394 -0.538", "H -1.858 3.985 -0.040", "H 0.783 1.585 -0.375", "H 1.272 2.597 0.703"], "saddle 2": ["C -2.364 0.839 0.506", "Si -0.677 1.566 0.919", "Si 1.179 0.040 0.414", "O 2.684 -0.353 1.086", "O 1.873 1.187 -0.680", "O 0.742 -1.120 -0.732", "O 0.259 -0.527 1.787", "O 0.693 -1.959 2.444", "O -0.621 -0.218 -2.979", "O 0.551 2.350 -2.743", "O -0.727 -3.171 0.489", "H -3.162 1.594 0.597", "H -2.599 -0.001 1.177", "H -2.369 0.460 -0.529", "H -0.503 2.786 0.063", "H -0.696 2.102 2.312", "H 2.586 -0.986 1.815", "H 2.756 0.943 -0.999", "H 0.210 -1.869 -0.379", "H 0.326 -1.821 3.333", "H -0.315 0.713 -3.011", "H -0.152 -0.577 -2.190", "H 1.039 1.971 -1.966", "H -0.055 3.000 -2.356", "H -0.269 -2.889 1.320", "H -0.391 -4.061 0.304"], "the products' complex": ["C 0.201 -2.321 -1.013", "Si -1.453 -1.659 -0.480", "Si -0.727 1.315 0.120", "O -0.857 2.513 -1.006", "O 0.767 0.944 0.528", "O -1.650 1.891 1.366", "O 2.433 0.539 -1.427", "O -1.513 -0.015 -0.492", "O 0.964 2.161 -3.044", "O -1.551 -0.022 3.368", "O 0.965 -0.687 2.547", "H 0.163 -3.422 -1.073", "H 0.988 -2.040 -0.297", "H 0.476 -1.930 -2.007", "H -2.519 -2.132 -1.403", "H -1.784 -2.156 0.885", "H -0.231 2.450 -1.768", "H 1.648 -0.345 3.143", "H -1.704 1.272 2.133", "H 2.341 -0.389 -1.688", "H 1.581 1.566 -2.541", "H 1.483 2.956 -3.241", "H -2.129 -0.761 3.125", "H -0.635 -0.336 3.151", "H 0.946 -0.046 1.758", "H 1.795 0.657 -0.643"]}, "run_times": ["search by a learned potential (OrbMol-v2) plus a model of solvation (26 atoms): 541 s on 32 vCPUs (AMD EPYC).", "convergence of saddles, with the descents to their ends, by B3LYP-D4 in C-PCM water, in PySCF, 2 runs (26 atoms): 558 to 823 s each on 8 vCPUs (AMD EPYC, Intel Xeon).", "relaxation of the lowest candidates by B3LYP-D4 in C-PCM water, in PySCF, 3 runs (26 atoms): 456 to 544 s each on 8 vCPUs (AMD EPYC, Intel Xeon).", "vibrations by B3LYP-D4 in C-PCM water, in PySCF, 6 runs (15 to 26 atoms): 123 to 1,373 s each on 16 vCPUs (AMD EPYC, Intel Xeon).", "search by a learned potential (OrbMol-v2) plus a model of solvation, 3 runs (12 to 15 atoms): 65 to 329 s each on 16 vCPUs (AMD EPYC).", "relaxation of the lowest candidates by B3LYP-D4 in C-PCM water, in PySCF, 5 runs (3 to 15 atoms): 17 to 270 s each on 4 vCPUs (AMD EPYC, Intel Xeon).", "vibrations by B3LYP-D4 in C-PCM water, in PySCF, 4 runs (3 to 14 atoms): 7 to 298 s each on 4 vCPUs (AMD EPYC, Intel Xeon).", "search by a learned potential (OrbMol-v2) plus a model of solvation, 2 runs (3 to 4 atoms): 10 to 60 s each on 4 vCPUs (AMD EPYC).", "def2-TZVPD single points in PySCF, in four functionals in SMD water, and in ωB97M-V also in C-PCM and a vacuum, 10 runs (3 to 26 atoms): 18 to 1,133 s each on 4 vCPUs (AMD EPYC, Intel Xeon).", "ωB97M-V/def2-QZVPPD single point in SMD water, in PySCF, 5 runs (26 atoms): 248 to 348 s each on 16 vCPUs (AMD EPYC, Intel Xeon).", "ωB97M-V/def2-QZVPPD single point in SMD water, in PySCF, 2 runs (12 to 14 atoms): 68 to 107 s each on 4 vCPUs (AMD EPYC, Intel Xeon)."]}